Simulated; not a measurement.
{"formula": "In2AlCrTe6", "space_group": "C2/c", "property": "Bader charges", "method": {"name": "r²SCAN+rVV10, with Bader's analysis of the density", "program": "our DFT code", "known_error": "In our tests on over 100 crystals, our DFT code's and VASP's mean charges of an element differed by 0.01 e in the median, and by about 0.3 e at most, in perchlorates, where our DFT code's match a calculation with all the electrons."}, "notes": ["Sites are numbered by element in the order of the structure's list, and are given only where an element's atoms differ by 0.05 e or more.", "A Bader charge is not an oxidation state: in a salt it's usually smaller, and in an alloy it also counts how the atoms share the space.", "Our own script averages the atoms' charges, and gives any maximum of the density on a bond between two like atoms of a non-metal or metalloid to those atoms.", "The values leave out spin–orbit coupling.", "The remaining notes are on the crystal's structure and ground state.", "r²SCAN+rVV10 can choose the wrong magnetic order, or give one to a crystal that really has none."], "caution": "The crystal's structure or ground state is in some doubt; see the notes after the results.", "structure": {"cell": {"a": 13.636, "b": 12.522, "c": 7.263, "beta": 99.56}, "sites": [["In", "8f", 0.1761, 0.095, 0.2822], ["Al", "4e", 0, 0.7468, 0.25], ["Cr", "4e", 0, 0.4167, 0.25], ["Te", "8f", 0.1071, 0.4185, 0.6125], ["Te", "8f", 0.1221, 0.2816, 0.0869], ["Te", "8f", 0.1312, 0.1071, 0.6389]], "relaxed_in": "r²SCAN+rVV10", "starting_structure": "a calculated one from the Alexandria database"}, "values": {"mean_charges_e": {"In": 0.83, "Al": 1.95, "Cr": 1.03, "Te": -0.77}, "charges_of_unlike_sites_e": {"Te1": -0.8, "Te2": -0.75, "Te3": -0.77}, "mean_basin_volumes_Å3": {"In": 24.3, "Al": 7.5, "Cr": 13.1, "Te": 39.4}}, "ground_state": {"method": "r²SCAN+rVV10", "program": "our DFT code", "energy_above_hull_meV_per_atom": 83, "magnetic_order": "antiferromagnetic"}, "notes_on_the_results": {"notes": ["The remaining notes are on the crystal's structure and ground state.", "The ground state's band edges weren't searched for again with spin–orbit coupling, so its gap with that may be too wide.", "Calculated moments can open a gap as narrow as this crystal's in one that is really a metal, as r²SCAN's do in TaSe₂, though a real gap may also be wider."]}, "run_times": {"this_property": ["Our DFT code, r²SCAN+rVV10 single point with Bader charges (40 atoms, 32 k-points, spin-polarised): 2.5 min on 16 vCPUs (AMD EPYC)."]}}